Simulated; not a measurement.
{"formula": "SrCa3Au4", "space_group": "P4/mmm", "property": "relaxed structure and formation energy", "method": {"name": "r²SCAN", "program": "dft", "known_error": "On alloys and other crystals with few anions or none in our tests, it missed measured formation enthalpies by 0.05 eV per atom and volumes by 1.5% on average. Its competing phases and elements may have used any of our builds. Put on one zero, their energies agreed within 0.13 meV per atom in nine of ten, but about one magnetic run in fifty ended in another state."}, "notes": ["A learned potential took the relaxation's first steps, and DFT finished it. No distortion of lower symmetry was looked for, except any that an order of spins or orbitals brings, so the crystal may be unstable against one.", "The values with spin–orbit coupling rest on a further run, with no atom moved. All the others leave it out.", "The hull is built from a list of measured and predicted phases of these elements, in the same method. Most of those were relaxed by a learned potential and then loosely by DFT, which in a few left the potential's cell as it was.", "In our tests the cohesive energies of 22 transition metals missed by 0.4 eV per atom on average, and a compound carries its elements' errors in proportion.", "The states at the Fermi level are averaged over about 0.1 eV.", "A label such as Ca1 counts that element's sites, in the structure's order.", "The formation energy is relative to fcc Sr (ferromagnetic in r²SCAN, unlike the real metal; the moments lower that metal by about 8 meV per Sr atom), fcc Ca and fcc Au.", "Our list of phases has no other structure of this formula, so none was compared."], "values": {"formation_energy_eV_per_atom": -0.791, "energy_above_hull_meV_per_atom": 54, "cohesive_energy_eV_per_atom": 3.51, "band_gap_eV": 0.0, "states_at_fermi_level_per_eV_per_atom": 0.67, "unenhanced_sommerfeld_coefficient_mJ_per_K2_per_mol_of_atoms": 1.59, "density_g_per_cm3": 8.43, "volume_Å3_per_atom": 24.52, "magnetic_order": "none", "formation_energy_with_spin_orbit_eV_per_atom": -0.792, "band_gap_with_spin_orbit_eV": 0.0, "states_at_fermi_level_with_spin_orbit_per_eV_per_atom": 0.67, "dimensions_of_bonding": 3, "is_polar": false, "nearest_neighbours_Å": {"Ca–Au": 3.11, "Sr–Au": 3.23}, "neighbours": {"Sr": "8 Au at 3.23 Å and 6 Ca (2 at 3.65 and 4 at 3.67 Å)", "Ca1": "8 Au at 3.11 Å and 2 Sr at 3.65 Å", "Ca2": "8 Au at 3.23 Å, 2 Ca at 3.65 Å and 4 Sr at 3.67 Å", "Ca3": "8 Au at 3.11 Å and 6 Ca (2 at 3.65 and 4 at 3.67 Å)", "Au": "6 Ca (4 at 3.11 and 2 at 3.23 Å), 2 Sr at 3.23 Å and 1 Au at 3.44 Å"}, "lowest_mixture_of_other_formulas": [{"formula": "CaAu", "space_group": "P2_1/m", "share_of_atoms": 0.75, "formation_energy_eV_per_atom": -0.853, "structure_is_by_analogy": true}, {"formula": "SrAu", "space_group": "P2_1/m", "share_of_atoms": 0.25, "formation_energy_eV_per_atom": -0.822, "structure_is_from": "the Materials Project"}], "energy_above_that_mixture_meV_per_atom": 54}, "structure": {"cell": {"a": 5.186, "c": 7.293}, "sites": [["Sr", "1a", 0, 0, 0], ["Ca", "1b", 0, 0, 0.5], ["Ca", "1c", 0.5, 0.5, 0], ["Ca", "1d", 0.5, 0.5, 0.5], ["Au", "4i", 0, 0.5, 0.2643]], "relaxed_in": "r²SCAN", "before_relaxation": {"source": "a calculated one from the Alexandria database", "space_group": "P4/mmm", "cell": {"a": 5.211, "c": 7.418}, "sites": [["Sr", "1a", 0, 0, 0], ["Ca", "1b", 0, 0, 0.5], ["Ca", "1c", 0.5, 0.5, 0], ["Ca", "1d", 0.5, 0.5, 0.5], ["Au", "4i", 0, 0.5, 0.2624]]}}, "notes_on_the_results": {"notes": ["No lower state came from starting with parallel or opposed spins."]}, "run_times": {"relaxation_and_ground_state": ["The learned potential PET-MAD, first guess at the structure, which DFT may not use (8 atoms): 12 s on 4 vCPUs (Intel Xeon).", "r²SCAN single point, 10 runs (8 atoms): from 9 s (192 k-points, light settings) to 16 s (245 k-points, spin-polarised, light settings) on 4 vCPUs (AMD EPYC), summing to 2.2 min.", "r²SCAN single point, 2 runs (16 atoms, 96 k-points, spin-polarised, light settings): 13 to 15 s each on 16 vCPUs (AMD EPYC).", "r²SCAN relaxation (8 atoms, 245 k-points, 5 steps): 17 s on 4 vCPUs (AMD EPYC).", "r²SCAN relaxation (8 atoms, 490 k-points, 4 steps): 11 s on 16 vCPUs (AMD EPYC).", "r²SCAN single point with band energies (8 atoms, 216 k-points, bands at 138 k-points): 11 s on 16 vCPUs (AMD EPYC).", "r²SCAN single point with density of states (8 atoms, 108 k-points, 864-point k-mesh for the density of states): 15 s on 4 vCPUs (AMD EPYC).", "r²SCAN+SOC single point with density of states (8 atoms, 108 k-points, 864-point k-mesh for the density of states): 23 s on 16 vCPUs (AMD EPYC).", "Together these used 31 vCPU-minutes."]}}